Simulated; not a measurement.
{"formula": "WB", "space_group": "Cmcm", "property": "surface energy and work function", "of": {"face": "(0 1 0)", "termination": "B, with W at 0.70 Å beneath it as cut"}, "method": {"name": "r²SCAN on a slab", "program": "dft", "known_error": "In our r²SCAN tests, work functions were 0.2 eV too low on average and up to 0.7 (37 faces of 16 crystals), and five elements' mean surface energies within 21% of measurement; compounds' are untested."}, "notes": ["The surface stress is rough: in our test on one face of a metal, it went from 0.8 to 1.9 N/m with the mesh and the thickness.", "The cut breaks 40.9 W–B (2.35 Å), 20.4 B–B (1.86 Å) and 20.4 W–W (2.89 Å) bonds per nm², for the two new faces together.", "The slab is bare and stoichiometric. A learned potential (PET-OMat) chose its cut and starting positions, from which r²SCAN relaxed it. A reconstruction may have been missed, and no other thickness was tried.", "The values leave out spin–orbit coupling.", "The remaining notes are on the crystal's structure and ground state.", "A real form can lie above another if it is made at high pressure or temperature. DFT can also misrank two forms, as r²SCAN puts rutile above anatase, and hcp Co above bcc."], "structure": {"cell": {"a": 3.161, "b": 8.456, "c": 3.096}, "sites": [["W", "4c", 0, 0.1446, 0.25], ["B", "4c", 0, 0.4387, 0.25]], "relaxed_in": "r²SCAN", "starting_structure": "a calculated one from the Materials Project", "slab": {"atoms": 16, "thickness_A": 16.9, "surface_cell": {"a": 3.1, "b": 3.16, "gamma": 90.0}}}, "values": {"surface_energy_J_per_m2": 2.61, "work_function_eV": 4.56, "tensile_surface_stress_averaged_over_directions_N_per_m": 4.8, "outer_atoms_move_out_from_slab_middle_A": {"B": -0.24}}, "ground_state": {"method": "r²SCAN", "program": "dft", "energy_above_hull_meV_per_atom": 15, "magnetic_order": "none"}, "notes_on_the_results": {"notes": ["The remaining notes are on the crystal's structure and ground state.", "The crystal lies 15 meV per atom above another structure of this formula, a measured one (COD 9008954) in space group I4_1/amd."]}, "run_times": {"this_property": ["The learned potential PET-OMat, first guess at the structure, which DFT may not use (4 atoms): 7 s on 4 vCPUs (Intel Xeon).", "The learned potential PET-OMat, screening and relaxations of candidate slabs, 3 runs (at most 112 atoms): from 22 s (1 face) to 63 s (12 faces) on 16 vCPUs, summing to 1.9 min.", "r²SCAN relaxation in a fixed cell, 4 runs (cell with vacuum): from 13 s (16 atoms, 144 k-points, 5 steps) to 2.3 min (40 atoms, 48 k-points, 9 steps) on 16 vCPUs, summing to 3.3 min.", "r²SCAN single point, 5 runs: from 10 s (8 atoms, 2,268 k-points) to 1.9 min (40 atoms, 108 k-points, cell with vacuum) on 16 vCPUs, summing to 3.6 min.", "r²SCAN single point, 3 runs (4 atoms): from 14 s (6,804 k-points) to 71 s (5,184 k-points) on 4 vCPUs (AMD EPYC), summing to 1.9 min.", "Together these used 2.5 vCPU-hours.", "These runs were for 4 cuts of its faces together."]}}